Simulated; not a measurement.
{"formula": "MgPd3Au4", "space_group": "C222", "property": "Mössbauer parameters", "of": {"nucleus": "197Au"}, "method": {"name": "r²SCAN", "program": "dft", "known_error": "Those of linear gold(I) were 11 to 38% too small, and those of square-planar gold(III) up to 1.9 mm/s off, most of all where the measured one is near zero."}, "notes": ["Spin–orbit coupling is left out, which can move the gradients at and beside Au. In our tests it moved some heavy elements' by next to nothing, and Bi's in Bi₂Se₃ by over half."], "values": {"sites": {"Au1": {"isomer_shift_mm_per_s": null, "quadrupole_splitting_mm_per_s": 0.31, "Vzz_1e21_V_per_m2": 2.78, "asymmetry": 0.49, "Vzz_axis": "along b"}, "Au2": {"isomer_shift_mm_per_s": null, "quadrupole_splitting_mm_per_s": 1.22, "Vzz_1e21_V_per_m2": 11.4, "asymmetry": 0.19, "Vzz_axis": "along c (towards a neighbouring Mg)"}, "Au3": {"isomer_shift_mm_per_s": null, "quadrupole_splitting_mm_per_s": 1.05, "Vzz_1e21_V_per_m2": 9.82, "asymmetry": 0.28, "Vzz_axis": "at 90° to its shortest bond (to Pd)"}}}, "structure": {"cell": {"a": 5.707, "b": 7.987, "c": 5.732}, "sites": [["Mg", "2a", 0, 0, 0], ["Pd", "2b", 0, 0.5, 0], ["Pd", "4k", 0.25, 0.25, 0.2482], ["Au", "2c", 0.5, 0, 0.5], ["Au", "2d", 0, 0, 0.5], ["Au", "4k", 0.25, 0.25, 0.7591]], "relaxed_in": "r²SCAN", "starting_structure": "a calculated one from the Alexandria database"}, "ground_state": {"method": "r²SCAN", "program": "dft", "energy_above_hull_meV_per_atom": 17, "magnetic_order": "none"}, "notes_on_the_results": {"notes": ["The parameters are for atoms at rest. Velocities are for the γ ray of 77.3 keV. The splitting has the sign of eQVzz, for the ground level's tabulated quadrupole moment Q of +547 mb (Stone, IAEA, INDC(NDS)-0833, 2021). A site's number counts its element's sites in the structure's order.", "At Au1 the isomer shift comes out as +0.21 mm/s.", "At Au2 the isomer shift comes out as +1.05 mm/s.", "At Au3 the isomer shift comes out as +1.04 mm/s.", "By Löwdin's projections in the DFT code, Au1's d orbitals hold 9.73 electrons, and dxy + dx²−y² − (dxz + dyz)/2 − dz² is 0.00, with z along the axis of Vzz; Au2's d orbitals hold 9.79 electrons, and dxy + dx²−y² − (dxz + dyz)/2 − dz² is 0.00, with z along the axis of Vzz; Au3's d orbitals hold 9.77 electrons, and dxy + dx²−y² − (dxz + dyz)/2 − dz² is 0.00, with z along the axis of Vzz. These counts move charge from anions to cations, so they compare only between sites with like neighbours, and to about 0.03 electron. A positive imbalance makes Vzz more positive, but uneven p orbitals, which aren't counted, often outweigh it.", "The isomer shift is against a source in Pt, from the density at the nucleus by a straight line that is fitted to the measured shifts of 12 sites. It misses those by nearly a fifth of their range, so the shift isn't given as a value."]}, "run_times": {"this_property": ["r²SCAN single point with electric field gradients (8 atoms, 3,150 k-points): 4.5 min on 4 vCPUs (Intel Xeon).", "r²SCAN single point with electric field gradients on a coarser k-mesh as a check (8 atoms, 1,452 k-points): 70 s on 4 vCPUs (Intel Xeon).", "r²SCAN single point (8 atoms, 700 k-points): 77 s on 4 vCPUs (AMD EPYC).", "Together these used 28 vCPU-minutes."]}}